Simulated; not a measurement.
{"formula": "Ge3(PO4)F3", "space_group": "R3", "property": "large polarons", "method": {"name": "r²SCAN, by Fröhlich's model and Feynman's solution of it, from the band masses, the Born charges and the vibrations at Γ", "program": "dft", "known_error": "In our tests on six simple semiconductors and halides, the electrons' coupling lay within 20% of the value that follows from measurements in five (listed by Devreese, arXiv:cond-mat/0004497) and was half of it in CuCl (whose measured phonon we took from memory), and holes, edges of d or f bands and compounds of Pb, Bi or Po weren't tested."}, "notes": ["The remaining notes are on the crystal's structure and ground state.", "The gap in r²SCAN is typically 20 to 30% too narrow, by our tests."], "caution": "Some of these results are doubtful; see the notes after them.", "structure": {"cell": {"a": 11.607, "c": 4.557}, "sites": [["Ge", "9b", 0.1005, 0.5391, 0], ["P", "3a", 0, 0, 0.8659], ["O", "3a", 0, 0, 0.529], ["O", "9b", 0.0938, 0.9507, 0.9725], ["F", "9b", 0.1299, 0.3965, 0.0701]], "relaxed_in": "r²SCAN", "starting_structure": "a calculated one from the Open Quantum Materials Database"}, "values": {"electron_frohlich_coupling": null, "electron_polaron_binding_meV": null, "electron_polaron_mass_m_e": null, "hole_frohlich_coupling": null, "hole_polaron_binding_meV": null, "hole_polaron_mass_m_e": null, "mean_longitudinal_polar_phonon_meV": null}, "ground_state": {"method": "r²SCAN", "program": "dft", "energy_above_hull_meV_per_atom": 24, "magnetic_order": "none"}, "notes_on_the_results": {"notes": ["A vibration at Γ is imaginary, at 50i cm⁻¹, so the crystal would distort. That vibration's kinetic energy is 66% Ge and 24% O. The model can't be solved with that vibration. ε∞, which doesn't depend on the vibrations, is 3.02.", "The remaining notes are on the crystal's structure and ground state.", "The crystal's relaxation moved far from the starting structure."]}, "run_times": {"this_property": ["r²SCAN DFPT Γ-point phonons, permittivity and Born charges with their ground state (11 atoms, 54 k-points, further k-points of its own for the field's response): 21 s on 16 vCPUs (AMD EPYC).", "r²SCAN single point with band energies, 2 runs (11 atoms, 54 k-points): 7 s (bands at 133 k-points) and 9 s (bands at 189 k-points) on 16 vCPUs (Intel Xeon).", "r²SCAN single point with band energies (11 atoms, 54 k-points, bands at 15 k-points): 11 s on 4 vCPUs (Intel Xeon).", "Together these used 11 vCPU-minutes."]}}